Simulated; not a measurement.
{"title": "On β-ZrF₄(-111), one Zr atom takes 1 TMEDA", "sort": "ligand addition", "process": "A model of a step in thermal atomic layer etching. Materials and reagents are varied systematically, so this pair needn't be a known or workable etch.", "surface": "β-ZrF₄(-111). The reacting atom is one of the top Zr atoms, chosen for its low coordination. It starts with 6 F as neighbours, of which 1 F is terminal.", "notation": "Each energy is that of its equation's right side less the left, so it's negative where energy is released. What isn't in square brackets is a gas. TMEDA is tetramethylethylenediamine.", "series": [{"series": "On fluorides and fluorinated surfaces, a metal atom takes 1 TMEDA", "what_changes": "the surface", "here": "β-ZrF₄(-111)"}, {"series": "On surfaces of ZrF₄, a metal atom takes 1 TMEDA", "what_changes": "the face or the site", "here": "β-ZrF₄(-111)"}, {"series": "On β-ZrF₄(-111), one Zr atom takes 1 of a neutral base", "what_changes": "the ligand", "here": "TMEDA"}], "method": {"slab": "The slab was cut from the crystal, at r²SCAN+rVV10's lattice, as a stoichiometric and nonpolar one whose ending the learned potential PET-MAD chose. Both its sides were relaxed in r²SCAN+rVV10 before its lowest atoms were held. For this record DFT relaxed all but the 40 held atoms of the slab's 135 (Zr₂₇F₁₀₈), in a periodic cell of 12.59 by 15.35 Å at 112° (1.80 nm²) that is 30 Å high.", "dft": "Plane-wave PAW DFT in our DFT code, with a cutoff of 570 eV (around which the plane waves fade out), the Γ point alone, Gaussian smearing of 0.02 eV and a dipole correction. Each gas is one molecule in a box, at the same cutoff. Structures were converged on r²SCAN+rVV10's own forces, to 0.03 eV/Å unless a doubt says otherwise, by our optimiser, in which a learned potential only chooses the next point. Each energy is then a single point with a search for lower electronic states, magnetic ones included. The values in HSE06-D3(BJ), rev-vdW-DF2, RPBE and ωB97M-V are such single points on r²SCAN+rVV10's structures, and not those methods' own minima or saddles. RPBE has no dispersion term, so can put a state that dispersion binds, as it does a large adsorbed molecule, far too high.", "search": "Each changed surface was searched with the potential PET-MAD-S 1.6, learned from r²SCAN without spin, with D3(BJ) added, in 144 to 480 relaxations from random starts, short hot dynamics, ligands placed anew and hops of anions. Only forms in which every ligand is whole and bonded to the reacting atom, and no other metal atom has moved by over 1.6 Å, were counted. Those counts include a deeper search, from new starts and with more moves of anions, for the surface without its Zr atom and 4 F. The vacancy was also searched without the limit on moves, which gained 0.1 eV at most. More starts were then made from these states' forms and their relatives' (with other ligands, or more or fewer, on this slab or a like one), and most were first relaxed and ranked with a second learned potential. Such a start led DFT to the given form of [the surface with 1 TMEDA on its Zr atom]. This record's counts and times leave out that ranking, and the starts that weren't kept. Molecules' shapes and spins were searched with the learned potential OrbMol-v2. DFT relaxed the lowest one or few of each, and its own lowest is given. A lower form may exist.", "crystal": "The bulk crystal is ZrF₄ in the space group C2/c, relaxed in r²SCAN+rVV10, with a 3×3×4 mesh of k-points."}, "known_errors": ["This sort of step hasn't been checked against measurements on surfaces.", "A search with twice the effort and another seed led DFT to a form of one of the changed surfaces over 0.1 eV lower in 11 of 46 repeated cases (by up to 1.33 eV). Those repeats were made without any deeper search. On halides, slabs with 1.5 to 2.1 times the atoms changed 12 cases' energies by 0.076 eV on average (2.1% of their mean size), and by at most 0.22. VASP, on the same structures and where it found the same total moments, changed 26 cases' energies by 0.035 eV on average (1.3% of their mean size), and by at most 0.18. A finer k-mesh changed 24 cases' energies by 0.007 eV on average (0.2% of their mean size), and by at most 0.08.", "With two or more ligands on the atom, one search alone can miss a far lower form. ", "Molecules and crystals passed our check of the changes between like cases, against measured or tabulated enthalpies, which include the vibrations that these energies lack. r²SCAN+rVV10's mean errors, with their shares of the enthalpies' mean size, were 0.17 eV (5%) for 19 sublimations of halides, 0.10 eV (9%) for 13 gaseous dimers and adducts, 0.31 eV (33%) for 9 gas reactions that each exchange two to four F for Cl (half of it from InF₃ alone) and 0.33 eV (35%) for 4 reactions that form gaseous acetylacetonates. In the first two groups its values mostly lie above the enthalpies. On r²SCAN+rVV10's structures the four shares were 4, 8, 50 and 52% in HSE06-D3(BJ); 11, 10, 39 and 46% in rev-vdW-DF2; 43, 42, 41 and 53% in RPBE; 4, 5, 35 and 24% in ωB97M-V.", "Energies are electronic ones, extrapolated to no smearing, with no zero-point, thermal or entropy terms and no spin–orbit coupling. They hold for this slab and coverage, and the slab's size wasn't varied for this case.", "These are differences between minima. No barrier was calculated, nor any decomposition of the ligands, and each gas is the one written molecule, though some would condense or form larger ones."], "values": [{"quantity": "energy to take up the last ligand", "definition": "[the starting surface] + TMEDA → [the surface with 1 TMEDA on its Zr atom]", "eV": {"r²SCAN+rVV10": -1.97, "HSE06-D3(BJ)": -1.69, "rev-vdW-DF2": -1.52, "ωB97M-V": -2.01}}, {"quantity": "energy for the atom to leave with its ligands", "definition": "[the surface with 1 TMEDA on its Zr atom] → [the surface without its Zr atom and 4 F] + ZrF₄(TMEDA)", "eV": {"r²SCAN+rVV10": 2.68, "HSE06-D3(BJ)": 2.28, "rev-vdW-DF2": 1.78, "ωB97M-V": 2.68}}, {"quantity": "energy for the atom to leave as its plain halide", "definition": "[the starting surface] → [the surface without its Zr atom and 4 F] + ZrF₄", "eV": {"r²SCAN+rVV10": 2.75, "HSE06-D3(BJ)": 2.41, "rev-vdW-DF2": 2.02, "RPBE": 0.52, "ωB97M-V": 2.74}, "agreement": "The 4 methods with dispersion agree on the sign, and span 0.73 eV, or 27% of r²SCAN+rVV10's value. RPBE, without dispersion, has the same sign as r²SCAN+rVV10."}, {"quantity": "energy of the whole removal from this site", "definition": "[the starting surface] + TMEDA → [the surface without its Zr atom and 4 F] + ZrF₄(TMEDA)", "eV": {"r²SCAN+rVV10": 0.7, "HSE06-D3(BJ)": 0.59, "rev-vdW-DF2": 0.26, "RPBE": -0.38, "ωB97M-V": 0.67}, "agreement": "The 4 methods with dispersion agree on the sign, and span 0.44 eV, or 63% of r²SCAN+rVV10's value. RPBE, without dispersion, has the opposite sign to r²SCAN+rVV10."}, {"quantity": "energy of the whole removal from the bulk crystal", "definition": "[one Zr atom's share of the bulk crystal] + TMEDA → ZrF₄(TMEDA)", "eV": {"r²SCAN+rVV10": 0.55, "HSE06-D3(BJ)": 0.46, "rev-vdW-DF2": 0.13, "RPBE": -0.52, "ωB97M-V": 0.55}, "agreement": "The 4 methods with dispersion agree on the sign, and span 0.42 eV, or 76% of r²SCAN+rVV10's value. RPBE, without dispersion, has the opposite sign to r²SCAN+rVV10."}], "states": {"about": "All of these are r²SCAN+rVV10's, unless a key names another method. An atom's number is its place in the cell, and a bonded neighbour is any atom within about 1.3 times the sum of the covalent radii. A slab's gap and edges are those of the whole thin slab at its k-points, surface states and underside included, so they aren't the material's own. Where a molecule has no bound empty level, its LUMO is a state of its box. The dipole is the whole cell's, and is positive where its positive end is on top. Numbers differ from state to state. Positions are those of the reacting atom, its ligands and their bonded neighbours, or of the atoms around a vacancy, with the vacuum along +z.", "each": [{"state": "the starting surface", "formula": "Zr₂₇F₁₀₈", "bonded_neighbours_Å": {"Zr17": "F112 1.88, F49 1.99, F70 2.06, F61 2.09, F73 2.10, F77 2.11"}, "bonds_that_tie_it_to_the_surface_Å": {"Zr17": [1.99, 2.06, 2.09, 2.1, 2.11]}, "bader_charges_e": {"Zr17": 2.89}, "gap_eV": {"r²SCAN+rVV10": 5.53, "HSE06-D3(BJ)": 7.02}, "band_edges_from_the_vacuum_eV": {"r²SCAN+rVV10": {"highest_filled": -10.1, "lowest_empty": -4.57}, "HSE06-D3(BJ)": {"highest_filled": -11.23, "lowest_empty": -4.21}}, "dipole_e_Å": 0.5, "positions_Å": "Zr17 1.14 2.70 14.74; F49 -0.49 1.56 14.67; F61 -0.09 4.36 14.44; F70 2.49 1.14 14.52; F73 2.74 4.02 14.41; F77 0.91 2.79 12.64; F112 1.22 2.90 16.60"}, {"state": "the surface with 1 TMEDA on its Zr atom", "formula": "Zr₂₇C₆H₁₆N₂F₁₀₈", "other_starts_relaxed_by_dft_lie_higher_by_eV": [0.17, 0.22, 0.29, 0.3], "bonded_neighbours_Å": {"Zr17": "F112 1.90, F49 2.03, F70 2.10, F61 2.12, F77 2.12, F73 2.16, N136 2.57"}, "bonds_that_tie_it_to_the_surface_Å": {"Zr17": [2.03, 2.1, 2.12, 2.12, 2.16]}, "ligands'_bonds_to_metal_atoms_Å": ["TMEDA: N136–Zr17 2.57, N141–Zr14 2.66"], "rise_from_its_starting_place_Å": 0.12, "bader_charges_e": {"Zr17": 2.85, "N136": -1.07, "N141": -1.05, "sum over the ligands": 0.27}, "gap_eV": {"r²SCAN+rVV10": 4.08, "HSE06-D3(BJ)": 5.16}, "band_edges_from_the_vacuum_eV": {"r²SCAN+rVV10": {"highest_filled": -7.43, "lowest_empty": -3.35}, "HSE06-D3(BJ)": {"highest_filled": -8.13, "lowest_empty": -2.97}}, "dipole_e_Å": 1.7, "positions_Å": "Zr14 4.14 0.11 13.67; Zr17 1.05 2.74 14.86; F49 -0.68 1.69 14.69; F61 -0.20 4.37 14.36; F70 2.49 1.26 14.44; F73 2.77 3.95 14.32; F77 0.84 2.74 12.75; F112 1.20 3.88 16.37; N136 0.95 1.22 16.94; C137 -0.24 0.34 16.97; C138 0.91 2.02 18.19; C139 2.14 0.35 16.98; C140 3.44 1.14 16.96; N141 4.52 0.39 16.28; C142 5.77 1.16 16.49; C143 4.67 -0.90 16.99; H144 -1.14 0.94 16.99; H145 -0.24 -0.31 16.09; H146 -0.20 -0.29 17.87; H147 0.89 1.34 19.05; H148 1.78 2.68 18.26; H149 0.02 2.64 18.19; H150 2.08 -0.27 17.88; H151 2.08 -0.32 16.12; H152 3.33 2.11 16.47; H153 3.77 1.36 17.99; H154 6.60 0.68 15.97; H155 6.00 1.22 17.56; H156 5.65 2.17 16.09; H157 3.85 -1.57 16.76; H158 4.72 -0.72 18.07; H159 5.60 -1.37 16.69"}, {"state": "TMEDA", "formula": "C₆H₁₆N₂", "bader_charges_e": {"N6": -1.03}}, {"state": "the surface without its Zr atom and 4 F", "formula": "Zr₂₆F₁₀₄", "other_starts_relaxed_by_dft_lie_higher_by_eV": [0.15, 0.15, 0.18, 0.33], "bonded_neighbours_Å": {"F58": "Zr11 1.89", "F73": "Zr9 2.07, Zr12 2.27", "F67": "Zr14 1.88", "F107": "Zr10 1.88", "Zr11": "F58 1.89, F71 2.02, F105 2.02, F70 2.05, F44 2.08, F59 2.09", "Zr10": "F107 1.88, F55 2.07, F75 2.08, F56 2.09, F57 2.11, F52 2.13, F110 2.28", "Zr5": "F113 1.87, F95 1.99, F102 2.05, F40 2.07, F38 2.07, F94 2.14", "Zr12": "8 F at 2.07 to 2.27"}, "gap_eV": {"r²SCAN+rVV10": 5.57, "HSE06-D3(BJ)": 7.06}, "dipole_e_Å": 0.59, "positions_Å": "Zr5 -2.68 0.66 13.76; Zr10 4.08 5.87 13.94; Zr11 -1.80 5.21 13.11; Zr12 3.36 3.15 10.77; F58 -1.34 3.99 14.48; F67 3.82 1.12 14.95; F73 1.38 3.25 11.87; F107 3.25 5.22 15.50"}, {"state": "ZrF₄(TMEDA)", "formula": "ZrC₆H₁₆N₂F₄", "bonded_neighbours_Å": {"Zr1": "F2 1.93, F3 1.93, F4 1.96, F5 1.96, N11 2.47, N6 2.47"}, "bader_charges_e": {"Zr1": 2.75, "F2": -0.72, "F3": -0.72, "F4": -0.74, "F5": -0.74, "N6": -1.08, "N11": -1.08}, "homo_lumo_gap_eV": {"r²SCAN+rVV10": 6.24, "HSE06-D3(BJ)": 7.18}, "positions_Å": "Zr1 10.03 7.65 8.73; F2 11.87 7.08 8.95; F3 8.81 6.16 8.72; F4 9.73 8.26 10.57; F5 10.07 7.97 6.79; N6 8.05 9.10 8.50; C7 7.04 8.71 9.50; C8 7.45 8.99 7.16; C9 8.50 10.48 8.77; C10 9.81 10.79 8.07; N11 10.92 9.95 8.57; C12 12.04 9.98 7.62; C13 11.41 10.44 9.88; H14 6.72 7.68 9.30; H15 7.47 8.75 10.49; H16 6.16 9.37 9.44; H17 6.55 9.62 7.10; H18 8.16 9.29 6.40; H19 7.18 7.96 6.98; H20 7.73 11.20 8.46; H21 8.62 10.58 9.85; H22 9.72 10.61 7.00; H23 10.06 11.86 8.21; H24 12.84 9.34 7.99; H25 12.41 11.00 7.50; H26 11.70 9.60 6.66; H27 10.60 10.45 10.61; H28 11.84 11.44 9.77; H29 12.17 9.75 10.24"}, {"state": "ZrF₄", "formula": "ZrF₄", "bonded_neighbours_Å": {"Zr1": "F5 1.90, F3 1.90, F2 1.90, F4 1.90"}, "bader_charges_e": {"Zr1": 2.75, "F5": -0.69}}]}, "run_times": ["r²SCAN+rVV10 relaxation in our DFT code, with the learned potential PET-MAD choosing the steps, 16 runs (130 to 159 atoms): 48 to 777 s each on 16 vCPUs (AMD EPYC, AMD EPYC 9755, Intel Xeon).", "r²SCAN+rVV10 single point in our DFT code, with a search for lower electronic states, 16 runs (130 to 159 atoms): 89 to 530 s each on 16 vCPUs (AMD EPYC, AMD EPYC 9755, Intel Xeon).", "search for low forms with the learned potential PET-MAD and D3(BJ), 5 runs (130 to 159 atoms): 2,089 to 2,965 s each on 16 vCPUs (AMD EPYC, Intel Xeon).", "search for low forms with the learned potential PET-MAD and D3(BJ) (135 atoms): 2,997 s on 32 vCPUs (AMD EPYC).", "rev-vdW-DF2 single point in our DFT code, with a search for lower electronic states, 4 runs (130 to 159 atoms): 48 to 201 s each on 16 vCPUs (AMD EPYC, AMD EPYC 9755).", "RPBE single point in our DFT code, with a search for lower electronic states, 4 runs (130 to 159 atoms): 39 to 144 s each on 16 vCPUs (AMD EPYC, AMD EPYC 9755).", "HSE06-D3(BJ) single point in our DFT code, with a search for lower electronic states, 3 runs (130 to 135 atoms): 20 to 23 s each on one H200.", "ωB97M-V single point in our DFT code, with a search for lower electronic states, 2 runs (135 to 159 atoms): 58 to 76 s each on one H100.", "HSE06-D3(BJ) single point in our DFT code, with a search for lower electronic states (159 atoms): 23 s on one H100.", "search for a molecule's low forms with the learned potential OrbMol-v2, 3 runs (5 to 29 atoms): 13 to 72 s each on 8 vCPUs (AMD EPYC, Intel Xeon).", "r²SCAN+rVV10 relaxation of a molecule in our DFT code, with the learned potential OrbMol-v2 choosing the steps, 3 runs (5 to 29 atoms): 17 to 54 s each on 16 vCPUs (AMD EPYC).", "r²SCAN+rVV10 single point of a molecule in our DFT code, with a search for lower electronic states, 2 runs (5 to 24 atoms): 44 to 62 s each on 8 vCPUs (AMD EPYC).", "rev-vdW-DF2 single point of a molecule in our DFT code, with a search for lower electronic states, 2 runs (5 to 24 atoms): 20 to 32 s each on 8 vCPUs (AMD EPYC).", "RPBE single point of a molecule in our DFT code, with a search for lower electronic states, 2 runs (5 to 24 atoms): 12 to 18 s each on 8 vCPUs (AMD EPYC).", "HSE06-D3(BJ) single point of a molecule in our DFT code, with a search for lower electronic states, 2 runs (5 to 24 atoms): 12 to 14 s each on one H200.", "ωB97M-V single point of a molecule in our DFT code, with a search for lower electronic states, 2 runs (5 to 24 atoms): 14 to 26 s each on one H200.", "ωB97M-V single point in our DFT code, with a search for lower electronic states, 2 runs (130 atoms): 57 to 63 s each on one H200.", "r²SCAN+rVV10 single point of a molecule in our DFT code, with a search for lower electronic states (29 atoms): 108 s on 16 vCPUs (Intel Xeon).", "rev-vdW-DF2 single point of a molecule in our DFT code, with a search for lower electronic states (29 atoms): 64 s on 16 vCPUs (Intel Xeon).", "RPBE single point of a molecule in our DFT code, with a search for lower electronic states (29 atoms): 35 s on 16 vCPUs (AMD EPYC 9755).", "HSE06-D3(BJ) single point of a molecule in our DFT code, with a search for lower electronic states (29 atoms): 110 s on 16 vCPUs (Intel Xeon).", "ωB97M-V single point of a molecule in our DFT code, with a search for lower electronic states (29 atoms): 408 s on 16 vCPUs (Intel Xeon).", "r²SCAN+rVV10 single point of the bulk crystal in our DFT code, with a search for lower electronic states (30 atoms): 18 s on 16 vCPUs (AMD EPYC).", "rev-vdW-DF2 single point of the bulk crystal in our DFT code, with a search for lower electronic states (30 atoms): 11 s on 16 vCPUs (AMD EPYC).", "RPBE single point of the bulk crystal in our DFT code, with a search for lower electronic states (30 atoms): 10 s on 16 vCPUs (AMD EPYC).", "HSE06-D3(BJ) single point of the bulk crystal in our DFT code, with a search for lower electronic states (30 atoms): 23 s on one H200.", "ωB97M-V single point of the bulk crystal in our DFT code, with a search for lower electronic states (30 atoms): 36 s on one H200."]}